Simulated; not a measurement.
{"formula": "SrLa2Zn9", "space_group": "R-3m", "property": "relaxed structure and formation energy", "method": {"name": "r²SCAN", "program": "dft", "known_error": "On alloys and other crystals with few anions or none in our tests, it missed measured formation enthalpies by 0.05 eV per atom and volumes by 1.5% on average. Its competing phases and elements may have used any of our builds. Put on one zero, their energies agreed within 0.13 meV per atom in nine of ten, but about one magnetic run in fifty ended in another state."}, "notes": ["A learned potential took the relaxation's first steps, and DFT finished it. No distortion of lower symmetry was looked for, except any that an order of spins or orbitals brings, so the crystal may be unstable against one.", "The hull is built from a list of measured and predicted phases of these elements, in the same method. Most of those were relaxed by a learned potential and then loosely by DFT, which in a few left the potential's cell as it was.", "The states at the Fermi level are averaged over about 0.1 eV.", "A label such as Zn1 counts that element's sites, in the structure's order.", "The formation energy is relative to fcc Sr (ferromagnetic in r²SCAN, unlike the real metal; the moments lower that metal by about 8 meV per Sr atom), double hcp La and hcp Zn.", "Our list of phases has no other structure of this formula, so none was compared."], "structure": {"cell": {"a": 5.577, "c": 26.286}, "sites": [["Sr", "3a", 0, 0, 0], ["La", "6c", 0, 0, 0.1456], ["Zn", "3b", 0, 0, 0.5], ["Zn", "6c", 0, 0, 0.3349], ["Zn", "18h", 0.1658, 0.8342, 0.2533]], "relaxed_in": "r²SCAN", "before_relaxation": {"source": "a calculated one from the Alexandria database", "space_group": "R-3m", "cell": {"a": 5.669, "c": 26.351}, "sites": [["Sr", "3a", 0, 0, 0], ["La", "6c", 0, 0, 0.1432], ["Zn", "3b", 0, 0, 0.5], ["Zn", "6c", 0, 0, 0.3349], ["Zn", "18h", 0.1651, 0.8349, 0.2522]]}}, "values": {"formation_energy_eV_per_atom": -0.279, "energy_above_hull_meV_per_atom": 65, "cohesive_energy_eV_per_atom": 2.19, "band_gap_eV": 0.0, "states_at_fermi_level_per_eV_per_atom": 0.52, "unenhanced_sommerfeld_coefficient_mJ_per_K2_per_mol_of_atoms": 1.23, "density_g_per_cm3": 6.71, "volume_Å3_per_atom": 19.67, "magnetic_order": "none", "dimensions_of_bonding": 3, "is_polar": false, "nearest_neighbours_Å": {"Zn–Zn": 2.62, "Sr–Zn": 3.22, "La–Zn": 3.25}, "neighbours": {"Sr": "18 Zn (6 at 3.22 and 12 at 3.49 Å) and 2 La at 3.83 Å", "La": "12 Zn (3 at 3.25, 3 at 3.27 and 6 at 3.28 Å), 3 La at 3.41 Å and 1 Sr at 3.83 Å", "Zn1": "6 Zn at 2.79 Å and 6 La at 3.27 Å [icosahedron]", "Zn2": "9 Zn (3 at 2.62, 3 at 2.68 and 3 at 3.22 Å) and 3 Sr at 3.22 Å", "Zn3": "7 Zn at 2.62 to 2.80 Å, 3 La (1 at 3.25 and 2 at 3.28 Å) and 2 Sr at 3.49 Å [icosahedron]"}, "lowest_mixture_of_other_formulas": [{"formula": "LaZn4", "space_group": "Cmcm", "share_of_atoms": 0.625, "formation_energy_eV_per_atom": -0.372, "structure_is_from": "the Materials Project"}, {"formula": "SrLaZn4", "space_group": "P6/mmm", "share_of_atoms": 0.25, "formation_energy_eV_per_atom": -0.323, "structure_is_by_analogy": true}, {"formula": "SrZn2", "space_group": "Imma", "share_of_atoms": 0.125, "formation_energy_eV_per_atom": -0.246, "structure_is_from": "the Materials Project"}], "energy_above_that_mixture_meV_per_atom": 65}, "notes_on_the_results": {"notes": ["No lower state came from starting with parallel or opposed spins."]}, "run_times": {"relaxation_and_ground_state": ["The learned potential PET-MAD, first guess at the structure, which DFT may not use (12 atoms): 11 s on 4 vCPUs (Intel Xeon).", "r²SCAN single point, 8 runs (12 atoms): from 11 s (200 k-points, light settings) to 29 s (196 k-points, spin-polarised, light settings) on 4 vCPUs (AMD EPYC), summing to 2.4 min.", "r²SCAN single point, 4 runs (24 atoms, spin-polarised, light settings): from 10 s (98 k-points) to 21 s (100 k-points) on 16 vCPUs (AMD EPYC), summing to 62 s.", "r²SCAN relaxation, 2 runs (12 atoms): 9 s (196 k-points, 5 steps) and 12 s (392 k-points, 4 steps) on 16 vCPUs (AMD EPYC).", "r²SCAN single point with band energies (12 atoms, 196 k-points, bands at 98 k-points): 13 s on 16 vCPUs (AMD EPYC).", "Together these used 36 vCPU-minutes."]}}